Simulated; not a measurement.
{"formula": "BaS", "space_group": "Fm-3m", "property": "the elastic constants, and the bulk, shear and Young's moduli", "method": {"name": "small strains, starting from the crystal as relaxed in AM05", "program": "VASP 6.6.1", "run_in": "AM05", "as_run": ["VASP strained the relaxed crystal, in AM05."], "in_general": "The cell is strained slightly along each independent direction, its atoms are relaxed, and the elastic constants are read from the stresses, in the ground state's own method and magnetic order. The moduli are Hill's means for a dense polycrystal at 0 K. They say how a perfect crystal gives at first, and nothing of when it yields or breaks. Our DFT code, VASP or ABINIT gives the forces and stresses, and our own scripts fit the constants to them. Outside our DFT code they also relax the atoms, and they correct VASP's stress for its cutoff."}, "notes": ["VASP strained the relaxed crystal, in AM05."], "values": {"bulk_modulus_in_GPa": 44, "shear_modulus_in_GPa": 25, "Young's_modulus_in_GPa": 63}, "structure": {"cell": {"a": 6.366}, "sites": [["Ba", "4a", 0, 0, 0], ["S", "4b", 0.5, 0.5, 0.5]], "relaxed_in": "AM05", "starting_structure": "a measured one from the Crystallography Open Database"}, "notes_on_the_results": {"notes": ["Elastic constants in GPa (atoms relaxed under strains of about 1%): C₁₁ = 95.2, C₁₂ = 17.7, C₄₄ = 18.7.", "A polycrystal, by Hill's mean: bulk modulus 43.5 GPa, shear modulus 25.2 GPa, Young's modulus 63.3 GPa, Poisson's ratio 0.26."]}, "run_times": {"this_calculation": ["The learned potential PET-OMat, finite-difference Hessian to precondition DFT's relaxation, 2 runs (2 atoms): 1 s each on 4 vCPUs (AMD EPYC).", "VASP, AM05 relaxation in a fixed cell for the elastic constants, 2 runs (2 atoms, 7×7×7 k-mesh, 1 step): 14 to 16 s each on 16 vCPUs (AMD EPYC).", "Together these used 8.1 vCPU-minutes."]}}